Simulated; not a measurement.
{"formula": "SrPt2O6", "space_group": "P-31m", "property": "magnetic ground state among collinear orders", "method": {"name": "r²SCAN", "program": "dft", "known_error": "On oxides and halides that come out as metals without a U in our tests, it told rightly whether a magnet has a net moment or is an antiferromagnet in 25 of 44, and gave moments to 32 of 38 that have no magnetic order. Its competing phases and elements may have used one too. Put on one zero, their energies agreed within 0.13 meV per atom in nine of ten, but about one magnetic run in fifty ended in another state."}, "notes": ["The moments are spins alone, and a site's is that within a sphere whose radius is about 0.4 of its atom's shortest bond.", "The values with spin–orbit coupling rest on a further run, with no atom moved and the spins started along c. All the others leave it out.", "Without a U, r²SCAN can turn an insulating oxide or halide with moments into a metal.", "The magnetic orders were compared without spin–orbit coupling, which is strong on Pt, and can change which is lowest.", "r²SCAN can give a metal moments that are too large, or that the real one lacks, and can choose the wrong order."], "caution": "Some of these results are doubtful; see the notes after them.", "structure": {"cell": {"a": 5.247, "c": 5.334}, "sites": [["Sr", "1a", 0, 0, 0], ["Pt", "2d", "1/3", "2/3", 0.5], ["O", "6k", 0.3731, 0, 0.298]], "relaxed_in": "r²SCAN", "starting_structure": "a calculated one from the Alexandria database"}, "values": {"magnetic_order": "antiferromagnetic", "kind_of_order_is_decided_in_this_method": true, "net_moment_μB_per_formula_unit": 0.0, "site_moments_μB": {"Pt": [0.32, -0.32], "O": [0.17, -0.17]}, "with_spin_orbit": {"sizes_of_spin_moments_μB": {"Pt": 0.28, "O": 0.15}}, "without_it_on_the_same_k_points": {"sizes_of_spin_moments_μB": {"Pt": 0.32, "O": 0.17}}, "list_of_orders": [{"order": "the ground state's order (spins opposed in none of the Pt–Pt pairs at 3.03 Å, all at 5.33 Å and none at 6.06 Å)", "energy_meV_per_magnetic_atom": -3.6}, {"order": "parallel spins", "energy_meV_per_magnetic_atom": 0}, {"order": "spins opposed in 1/3 of the Pt–Pt pairs at 3.03 Å, all at 5.33 Å and 2/3 at 6.06 Å", "energy_meV_per_magnetic_atom": 35}, {"order": "spins opposed in 1/3 of the Pt–Pt pairs at 3.03 Å, none at 5.33 Å and all at 6.06 Å", "energy_meV_per_magnetic_atom": 36}]}, "ground_state": {"method": "r²SCAN", "program": "dft", "energy_above_hull_meV_per_atom": 52}, "notes_on_the_results": {"notes": ["By their coarse meshes of k-points, the list's energies can be several meV off.", "Spins are parallel out to 5.25 Å, and opposed in all of the Pt–Pt pairs at 5.33 Å and in none at 6.06 Å. The spins form alternating (001) layers, 5.3 Å apart.", "This is the lowest state found from ten collinear starts. The list's distances and energies, per Pt, are from rougher runs with fewer k-points, on the structure relaxed from parallel spins. With the full k-points, and relaxed only where that promised a gain, this state lies 3.9 meV per Pt below parallel spins. Relaxing this order promised next to no gain, so its structure is the one to which the parallel start relaxed. The list leaves out further states, from +40 up.", "Spin–orbit coupling takes the ground state's density of states at the Fermi level from 0.13 to 0.39 per eV per atom."]}}